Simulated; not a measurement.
{"formula": "Nb2FePtSn2", "space_group": "I-42d", "property": "Seebeck coefficient against doping and temperature", "of": {"carriers": "holes"}, "method": {"name": "Boltzmann equation at a constant relaxation time, on HSE06's bands with spin–orbit coupling, as our own script fitted them to its levels and r²SCAN's", "program": "The DFT code and BoltzTraP2 26.3.1", "known_error": "In our tests on 16 doped crystals with gaps under 1 eV in r²SCAN, it missed 66 measured coefficients by 20 μV/K in the median, and nine in ten by under 70."}, "notes": ["BoltzTraP2 interpolated the bands from 172 k-points that symmetry leaves distinct, and misses further points near the edges by about 3 meV.", "In an intermetallic compound of a transition metal, HSE06 can make the gap far too wide.", "Each mass is that of one parabolic band with as many holes and the same conductivity or Seebeck coefficient. Those are of the holes alone, and count the undoped crystal's own among them.", "While one sign of carrier conducts, the coefficient depends on how the relaxation time changes with energy, and not on its length. The second set of values has scattering in proportion to the density of states, which in doped crystals missed measurements by more, nearly always falling short, and sometimes had the wrong sign.", "Doping only moves the Fermi level in the static crystal's bands, which is crude at 10²¹ per cm³. Phonon drag and polarons are left out, and whether the crystal can be so doped or so heated isn't calculated.", "The remaining notes are on the crystal's structure and ground state.", "In an intermetallic compound, boride, carbide or silicide of a transition metal, the gap in r²SCAN can be too wide as well as too narrow."], "caution": "Some of these results are doubtful; see the notes after them.", "structure": {"cell": {"a": 6.118, "c": 12.12}, "sites": [["Nb", "8d", 0.2327, 0.25, 0.125], ["Fe", "4a", 0, 0, 0], ["Pt", "4b", 0, 0, 0.5], ["Sn", "8d", 0.7611, 0.25, 0.125]], "relaxed_in": "r²SCAN", "starting_structure": "a calculated one from the Open Quantum Materials Database"}, "values": {"net_doping_per_cm3": [1e+18, 1e+19, 1e+20, 1e+21], "seebeck_coefficient_microvolt_per_K": {"300 K": [654, 456, 259, 85], "600 K": [732, 534, 336, 151], "900 K": [445, 579, 387, 197]}, "seebeck_coefficient_with_scattering_by_density_of_states_microvolt_per_K": {"300 K": [622, 425, 232, 67], "600 K": [693, 496, 299, 108], "900 K": [-215, 503, 337, 143]}, "seebeck_coefficient_by_axis_microvolt_per_K": {"a": {"300 K": [655, 456, 260, 84], "600 K": [730, 532, 334, 148], "900 K": [521, 577, 383, 192]}, "c": {"300 K": [627, 430, 242, 135], "600 K": [804, 609, 416, 248], "900 K": [-294, 636, 483, 288]}}, "conductivity_over_relaxation_time_1e18_per_ohm_m_s": {"300 K": [0.02, 0.2, 2.0, 20], "600 K": [0.019, 0.2, 1.9, 19], "900 K": [0.025, 0.18, 1.8, 17]}, "conductivity_over_relaxation_time_by_axis_1e18_per_ohm_m_s": {"a": {"300 K": [0.03, 0.3, 3.0, 29], "600 K": [0.029, 0.29, 2.8, 27], "900 K": [0.034, 0.26, 2.6, 25]}, "c": {"300 K": [0.0012, 0.012, 0.11, 1.1], "600 K": [0.0014, 0.014, 0.14, 1.7], "900 K": [0.007, 0.02, 0.2, 2.3]}}, "undoped_seebeck_coefficient_microvolt_per_K": {"600 K": -525, "900 K": -292}, "undoped_seebeck_coefficient_with_scattering_by_density_of_states_microvolt_per_K": {"600 K": -871, "900 K": -566}, "undoped_seebeck_coefficient_by_axis_microvolt_per_K": {"a": {"600 K": -366, "900 K": -183}, "c": {"600 K": -958, "900 K": -637}}, "undoped_conductivity_over_relaxation_time_1e18_per_ohm_m_s": {"600 K": 0.00044, "900 K": 0.023}, "undoped_conductivity_over_relaxation_time_by_axis_1e18_per_ohm_m_s": {"a": {"600 K": 0.00048, "900 K": 0.026}, "c": {"600 K": 0.00035, "900 K": 0.016}}, "undoped_carriers_of_each_sign_per_cm3": {"600 K": 5000000000000000.0, "900 K": 3.4e+17}, "fermi_level_below_the_valence_band_top_eV": {"300 K": [-0.14, -0.07, -0.01, 0.1], "600 K": [-0.32, -0.2, -0.08, 0.08], "900 K": [-0.52, -0.35, -0.17, 0.04]}, "conductivity_mass_in_electron_masses": {"300 K": [1.4, 1.4, 1.4, 1.4], "600 K": [1.4, 1.4, 1.4, 1.5], "900 K": [1.6, 1.6, 1.6, 1.6]}, "seebeck_mass_in_electron_masses": {"300 K": [3.5, 3.5, 3.4, 3.0], "600 K": [3.2, 3.2, 3.2, 3.1], "900 K": [3.1, 3.1, 3.1, 3.1]}, "highest_power_factor_over_relaxation_time_1e10_W_per_m_K2_s": {"300 K": 18, "600 K": 43, "900 K": 67}, "doping_at_that_power_factor_per_cm3": {"300 K": 4e+20, "600 K": 1e+21, "900 K": 1e+21}, "seebeck_coefficient_at_that_power_factor_microvolt_per_K": {"300 K": 156, "600 K": 151, "900 K": 197}, "gap_of_these_bands_eV": 1.08}, "ground_state": {"method": "r²SCAN", "program": "dft", "energy_above_hull_meV_per_atom": 0, "magnetic_order": "none"}, "notes_on_the_results": {"notes": ["The bands are r²SCAN's, corrected by a fit to HSE06's own levels at 47 k-points. Near the edges the fit misses a point that is left out of it by about 9 meV, on average.", "The bands have a gap of 1.08 eV, against a gap of 0.68 eV in r²SCAN with spin–orbit coupling.", "Within 0.3 eV of their top, the valence bands have maxima at the zone-boundary point k = (0.5, 0.5, 0.5) (one valley), at the zone-boundary point k = (0.5, 0.5, 0) (one valley, in one spin–orbit branch, 0.02 eV lower), at the zone-boundary point k = (0.5, 0.5, 0) (2 valleys, in one spin–orbit branch, 0.03 eV lower), at Γ (one valley, 0.15 eV lower) and further off at other points. Here k is in the reciprocal axes of the conventional cell. Near the conduction band's bottom the fit misses one of HSE06's own levels by 29 meV. Valleys with a barrier of under 15 meV between them count as one. Where the coupling parts the spins, a valley that is named for a point may lie beside it.", "The undoped crystal's own electrons and holes change the coefficient by 10 μV/K or more up to 10¹⁸ per cm³ at 900 K, and the second set's often at heavier doping and lower temperature too. Those values hang on the gap, and on giving electrons and holes the same relaxation time.", "The undoped values hang on the gap, and the coefficient above all on the assumption that electrons and holes have the same relaxation time. At 600 K they hold only for a perfect crystal, since a real one's defects can outnumber so few carriers. At 600 K the coefficient can be tens of μV/K off, since the sums count no state over 18 kT from the Fermi level. At 300 K the gap is too wide for the sums to give them.", "The values without an axis are for grains of all orientations side by side. It can conduct under 5% as well along c as it does at best, so the coefficient there is of little use, and a few carriers of the other sign can set it.", "The highest power factor is sought among the dopings of 10¹⁷ to 10²¹ per cm³ that give the coefficient the carriers' own sign, and leave the Fermi level within 0.5 eV of the gap. At 600 and 900 K it is still rising at one of those limits."]}, "run_times": {"this_property": ["r²SCAN+SOC single point with band energies, 8 runs (12 atoms, 75 k-points): from 14 s (bands at 6 k-points) to 38 s (bands at 51 k-points) on 16 vCPUs (AMD EPYC), summing to 3.5 min.", "Gaussian-process model of a hybrid's correction to the bands, 4 runs: 2 to 4 s each on 4 vCPUs (AMD EPYC), summing to 13 s.", "HSE06+SOC single point with band energies, 4 runs (12 atoms, 16 k-points, light settings): from 3.4 min (bands at 9 k-points) to 3.8 min (bands at 12 k-points) on 16 vCPUs (AMD EPYC), summing to 14 min.", "BoltzTraP2, band interpolation and Boltzmann transport (12 atoms, 32 bands, 172 irreducible k-points): 25 s on 4 vCPUs (AMD EPYC).", "BoltzTraP2, band interpolation and search for valleys (12 atoms, 32 bands, 172 irreducible k-points): 18 s on 4 vCPUs (AMD EPYC).", "Together these used 4.8 vCPU-hours."]}}